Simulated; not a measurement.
{"material": "Na(110) on Sc₂O₃(110) (bixbyite structure)", "family": "metal films on oxides and halides", "design": {"metal": "Na(110)", "substrate": "Sc2O3(110)"}, "interface": "Na(110) on Sc₂O₃(110) (bixbyite structure)", "metal_structure": "bcc", "model": "A clean film on a clean face, at 0 K. It is strained to a common cell with at least six of its atoms to a layer, and never to a smaller one or a multiple of that, even where the two lattices match, so it usually meets the face at many different sites. The work of adhesion is the work to part them, or twice the metal's surface energy if that is less. The contact angle follows from it by the Young–Dupré equation.", "method": "r²SCAN+rVV10 with PAW at 450 eV, in the DFT code. The learned potential PET-MAD searched for the face's reconstruction and the film's placing, and DFT relaxed the lowest that it found, with the ceramic's lower half held and the film's outer layers rigid. There is no dipole correction. Each material's crystal and surface energy, and an insulator's band edges, were calculated once beforehand, and aren't among this design's timed runs.", "check_against_measurements": {"summary": "The work of adhesion was compared with published wetting, mostly read at second hand (Harding 1970, Ogino 1973, Li 1992, Gladkikh 2015, and others). Nearly all is of liquid drops, whose works were divided by 0.78, the median ratio of the liquids' measured tensions to the calculated surface energies. On 46 pairs, changes were 0.73 J/m² off, against 0.84 for predicting none, but changes of substrate alone were no better than predicting none, and Fe, Co and Ni on silica came out about 1 J/m² too low. So the least change is supported only for a change of metal. A single contact angle, fitted to all pairs, does better, at 0.60. Pairs that reacted in the laboratory were left out, though some are allowed here, such as Ti on MgO. The angle was not scored, and the height and the barrier are unchecked. Three pairs that were found later, on Y₂O₃ and BaTiO₃, were missed by 0.4 to 0.6 J/m², and leave those figures nearly as they are. Only 16 of the listed crystals were compared, so the rest are unchecked, as are films of Sb, Bi and compounds.", "properties": {"work of adhesion": {"bar": "missed, with an error in a change of 0.73 J/m² where at most 0.45 was allowed, and 73% of signs right where 80% were needed", "least_change_taken_as_resolved": "0.8 J/m²"}}, "failed": {"a work of adhesion's change between two substrates": "an error in a change of 0.68 J/m², against a bar of 0.45 and 0.60 for predicting no change"}}, "known_limit": "The work to part is the strained film's, while the metal's surface energy is the unstrained one. The contact angle, the cap on the work of adhesion and any interface energy therefore mix the two, and may be biased where the strain changes the film's area by over 5%, as it does in this cell. The size of that bias wasn't calculated.", "caution": "Some of these results are doubtful; see the notes after them.", "work_of_adhesion_J_per_m2": 0.53, "work_to_part_J_per_m2": 0.66, "work_to_part_before_sides_relax_J_per_m2": 0.89, "work_to_part_by_PET_MAD_J_per_m2": 0.66, "contact_angle_degrees": 0, "metal_surface_energy_J_per_m2": 0.26, "ceramic_surface_energy_mean_of_both_faces_J_per_m2": 1.65, "first_layer_above_highest_ceramic_atom_angstrom": 2.15, "first_layer_to_nearest_ceramic_atom": {"Na–Sc": {"least_angstrom": 3.3, "mean_angstrom": 3.49}, "Na–O": {"least_angstrom": 2.19, "mean_angstrom": 2.81}}, "in_the_top_angstrom_of_a_cell_of_the_bare_face": "6 O and 4 Sc", "area_angstrom2": 136.2, "film_principal_strains": [-0.0482, -0.0482], "angle_as_laid_between_film_shortest_in_plane_bond_and_face_shortest_repeat_degrees": 35.3, "k_mesh": [3, 2, 1], "electron_barrier_with_HSE06_edges_eV": 1.26, "ceramic_HSE06_gap_on_its_mesh_eV": 5.7, "barrier_range_over_the_middle_atoms_eV": 0.23, "barrier_definition": "The bulk's HSE06 conduction edge, lined up on the electrostatic potential at the slab's middle atoms, less the slab's r²SCAN+rVV10 Fermi level. The range is the span of those atoms' line-ups. That span is between single sites of a thin, relaxed slab, and isn't the mean's error. In 173 test designs the innermost atoms alone moved the mean by at most about 0.25 eV.", "bulk_HSE06_and_r2SCAN_edges_seconds_on_16_CPUs": 738, "structure_relaxed_by_PET_MAD": {"cell_angstrom": [[5.666, 8.012, 0.0], [-11.331, 8.012, 0.0], [0.0, 0.0, 35.017]], "elements": ["Sc", "Sc", "O", "O", "O", "O", "O", "O", "Sc", "Sc", "Sc", "Sc", "O", "O", "O", "O", "O", "O", "Sc", "Sc", "O", "O", "Sc", "Sc", "O", "O", "O", "O", "Sc", "Sc", "Sc", "Sc", "O", "O", "O", "O", "Sc", "Sc", "O", "O", "Sc", "Sc", "O", "O", "O", "O", "O", "O", "Sc", "Sc", "Sc", "Sc", "O", "O", "O", "O", "O", "O", "Sc", "Sc", "O", "O", "Sc", "Sc", "O", "O", "O", "O", "Sc", "Sc", "Sc", "Sc", "O", "O", "O", "O", "Sc", "Sc", "O", "O", "Sc", "Sc", "O", "O", "O", "O", "O", "O", "Sc", "Sc", "Sc", "Sc", "O", "O", "O", "O", "O", "O", "Sc", "Sc", "O", "O", "Sc", "Sc", "O", "O", "O", "O", "Sc", "Sc", "Sc", "Sc", "O", "O", "O", "O", "Sc", "Sc", "O", "O", "Sc", "Sc", "O", "O", "O", "O", "O", "O", "Sc", "Sc", "Sc", "Sc", "O", "O", "O", "O", "O", "O", "Sc", "Sc", "O", "O", "Sc", "Sc", "O", "O", "O", "O", "Sc", "Sc", "Sc", "Sc", "O", "O", "O", "O", "Sc", "Sc", "O", "O", "Na", "Na", "Na", "Na", "Na", "Na", "Na", "Na", "Na", "Na", "Na", "Na", "Na", "Na", "Na", "Na", "Na", "Na", "Na", "Na", "Na", "Na", "Na", "Na", "Na", "Na", "Na", "Na", "Na", "Na", "Na", "Na", "Na", "Na", "Na", "Na", "Na", "Na", "Na", "Na", "Na", "Na", "Na", "Na", "Na", "Na", "Na", "Na"], "positions_angstrom": [[1.056, 5.086, 5.617], [-1.777, 13.098, 5.617], [-5.975, 9.213, 5.5], [2.523, 9.213, 5.5], [-6.553, 14.744, 5.508], [-3.72, 6.732, 5.508], [0.433, 7.026, 5.58], [-8.065, 7.026, 5.58], [-7.3, 10.674, 5.794], [1.199, 10.674, 5.794], [-1.653, 6.725, 5.796], [-4.486, 14.737, 5.796], [-10.475, 8.684, 5.874], [-1.977, 8.684, 5.874], [-0.839, 4.728, 5.83], [-3.671, 12.741, 5.83], [2.112, 3.327, 5.669], [-0.72, 11.339, 5.669], [-4.054, 8.734, 5.96], [4.444, 8.734, 5.96], [-6.486, 11.991, 7.0], [-3.653, 3.979, 7.0], [1.596, 7.855, 7.01], [-6.903, 7.855, 7.01], [2.138, 5.746, 7.156], [-6.36, 5.746, 7.156], [-0.69, 2.316, 7.304], [-3.523, 10.328, 7.304], [-7.094, 13.99, 7.326], [-4.261, 5.977, 7.326], [1.361, 2.012, 7.245], [-1.472, 10.024, 7.245], [-7.857, 9.677, 7.42], [0.641, 9.677, 7.42], [-2.196, 6.198, 7.683], [-5.028, 14.211, 7.683], [-4.458, 12.124, 7.621], [-1.625, 4.112, 7.621], [3.655, 7.965, 7.674], [-4.843, 7.965, 7.674], [-7.31, 11.16, 8.888], [1.189, 11.16, 8.888], [-10.514, 8.743, 8.933], [-2.015, 8.743, 8.933], [0.821, 7.304, 8.915], [-7.677, 7.304, 8.915], [1.894, 3.238, 8.996], [-0.939, 11.25, 8.996], [1.614, 5.288, 9.134], [-6.884, 5.288, 9.134], [-4.035, 9.291, 9.107], [-1.202, 1.279, 9.107], [-0.41, 4.862, 9.195], [-3.242, 12.874, 9.195], [-7.555, 13.186, 9.267], [-4.722, 5.174, 9.267], [-5.269, 11.015, 9.269], [-2.437, 3.002, 9.269], [-1.206, 6.878, 9.362], [-9.705, 6.878, 9.362], [-4.995, 8.108, 10.507], [3.503, 8.108, 10.507], [-9.721, 9.876, 10.559], [-1.223, 9.876, 10.559], [-7.57, 10.054, 10.587], [0.928, 10.054, 10.587], [-5.253, 13.876, 10.77], [-2.42, 5.863, 10.77], [-7.082, 8.01, 10.808], [1.416, 8.01, 10.808], [-1.422, 4.009, 10.836], [-4.255, 12.021, 10.836], [-0.412, 2.149, 10.91], [-3.245, 10.161, 10.91], [1.897, 5.97, 11.083], [-6.601, 5.97, 11.083], [4.046, 6.153, 11.085], [-4.452, 6.153, 11.085], [-0.669, 7.912, 11.157], [-9.168, 7.912, 11.157], [-4.442, 9.159, 12.297], [-1.612, 1.146, 12.299], [-0.42, 4.994, 12.446], [-3.256, 13.003, 12.445], [1.895, 2.82, 12.438], [-0.932, 10.826, 12.437], [-5.26, 11.144, 12.496], [-2.425, 3.134, 12.495], [-1.61, 6.727, 12.55], [-4.448, 14.739, 12.547], [-7.29, 10.738, 12.559], [1.213, 10.731, 12.562], [-7.575, 12.793, 12.703], [-4.738, 4.777, 12.698], [-6.487, 8.747, 12.743], [2.011, 8.745, 12.755], [4.844, 7.288, 12.761], [-3.651, 7.286, 12.761], [1.616, 4.875, 12.8], [-6.884, 4.868, 12.788], [-9.279, 7.993, 14.028], [-0.769, 7.988, 14.04], [-1.247, 3.857, 14.032], [-4.089, 11.868, 14.036], [-3.51, 9.791, 14.082], [-0.681, 1.78, 14.086], [2.146, 6.329, 14.276], [-6.361, 6.32, 14.254], [-9.916, 9.999, 14.268], [-1.411, 9.994, 14.267], [4.247, 6.03, 14.296], [-4.252, 6.026, 14.287], [-5.013, 13.687, 14.398], [-2.167, 5.68, 14.417], [-7.836, 10.273, 14.611], [0.664, 10.271, 14.62], [-7.276, 8.173, 14.504], [1.233, 8.183, 14.543], [0.797, 3.994, 14.682], [-2.047, 11.992, 14.665], [-1.609, 7.137, 15.832], [-4.464, 15.126, 15.823], [-7.743, 12.794, 16.047], [-4.942, 4.798, 16.031], [-4.883, 11.295, 15.909], [-2.069, 3.284, 15.88], [4.742, 7.254, 15.949], [-3.746, 7.262, 15.929], [-4.037, 9.297, 16.056], [-1.218, 1.282, 16.066], [1.576, 5.24, 16.018], [-6.95, 5.209, 15.993], [-6.105, 8.914, 16.162], [2.398, 8.913, 16.204], [-10.394, 9.197, 16.191], [-1.87, 9.211, 16.194], [0.482, 6.991, 16.341], [-8.029, 6.965, 16.295], [-6.922, 10.904, 16.399], [1.556, 10.899, 16.415], [0.761, 4.178, 17.61], [-2.026, 12.166, 17.642], [-6.81, 13.872, 17.535], [-4.026, 5.902, 17.494], [-1.941, 6.1, 17.586], [-4.741, 14.02, 17.501], [-8.099, 9.839, 17.804], [0.428, 9.838, 17.864], [-1.451, 4.057, 17.613], [-4.257, 12.033, 17.673], [-7.094, 8.049, 17.639], [1.462, 8.04, 17.734], [2.831, 6.671, 18.36], [-5.633, 6.847, 18.344], [-3.678, 9.999, 18.011], [-0.862, 2.067, 18.009], [1.179, 2.235, 17.844], [-1.623, 10.216, 17.896], [-6.237, 11.971, 18.2], [-3.422, 4.016, 18.105], [-1.301, 13.413, 19.64], [-2.215, 10.453, 21.33], [4.022, 14.827, 19.789], [-3.978, 15.86, 20.538], [-5.042, 12.688, 20.888], [1.08, 16.682, 19.693], [-6.788, 18.075, 20.338], [-7.784, 15.021, 20.624], [-1.771, 18.832, 19.838], [1.261, 11.094, 19.842], [-10.742, 16.453, 21.41], [-4.313, 21.181, 19.634], [0.994, 14.66, 22.872], [0.054, 11.463, 23.574], [-1.478, 8.112, 23.843], [-1.794, 16.694, 23.145], [-2.834, 13.417, 23.492], [-4.366, 10.152, 23.672], [-4.619, 18.731, 23.1], [-5.743, 15.428, 23.589], [-7.061, 12.237, 23.543], [-7.463, 20.743, 22.958], [-8.455, 17.497, 23.608], [-9.786, 14.151, 23.624], [-1.172, 14.158, 26.54], [-2.116, 10.82, 26.54], [2.605, 15.494, 26.54], [-4.004, 16.162, 26.54], [-4.949, 12.823, 26.54], [-0.227, 17.497, 26.54], [-6.837, 18.165, 26.54], [-7.782, 14.826, 26.54], [-3.06, 19.5, 26.54], [1.661, 12.155, 26.54], [-10.614, 16.829, 26.54], [-5.893, 21.503, 26.54], [0.717, 14.826, 29.517], [-0.227, 11.488, 29.517], [-1.172, 8.149, 29.517], [-2.116, 16.829, 29.517], [-3.06, 13.491, 29.517], [-4.004, 10.152, 29.517], [-4.949, 18.832, 29.517], [-5.893, 15.494, 29.517], [-6.837, 12.155, 29.517], [-7.782, 20.835, 29.517], [-8.726, 17.497, 29.517], [-9.67, 14.158, 29.517]]}, "structure_relaxed_by_DFT": {"cell_angstrom": [[5.666, 8.012, 0.0], [-11.331, 8.012, 0.0], [0.0, 0.0, 35.017]], "elements": ["Sc", "Sc", "O", "O", "O", "O", "O", "O", "Sc", "Sc", "Sc", "Sc", "O", "O", "O", "O", "O", "O", "Sc", "Sc", "O", "O", "Sc", "Sc", "O", "O", "O", "O", "Sc", "Sc", "Sc", "Sc", "O", "O", "O", "O", "Sc", "Sc", "O", "O", "Sc", "Sc", "O", "O", "O", "O", "O", "O", "Sc", "Sc", "Sc", "Sc", "O", "O", "O", "O", "O", "O", "Sc", "Sc", "O", "O", "Sc", "Sc", "O", "O", "O", "O", "Sc", "Sc", "Sc", "Sc", "O", "O", "O", "O", "Sc", "Sc", "O", "O", "Sc", "Sc", "O", "O", "O", "O", "O", "O", "Sc", "Sc", "Sc", "Sc", "O", "O", "O", "O", "O", "O", "Sc", "Sc", "O", "O", "Sc", "Sc", "O", "O", "O", "O", "Sc", "Sc", "Sc", "Sc", "O", "O", "O", "O", "Sc", "Sc", "O", "O", "Sc", "Sc", "O", "O", "O", "O", "O", "O", "Sc", "Sc", "Sc", "Sc", "O", "O", "O", "O", "O", "O", "Sc", "Sc", "O", "O", "Sc", "Sc", "O", "O", "O", "O", "Sc", "Sc", "Sc", "Sc", "O", "O", "O", "O", "Sc", "Sc", "O", "O", "Na", "Na", "Na", "Na", "Na", "Na", "Na", "Na", "Na", "Na", "Na", "Na", "Na", "Na", "Na", "Na", "Na", "Na", "Na", "Na", "Na", "Na", "Na", "Na", "Na", "Na", "Na", "Na", "Na", "Na", "Na", "Na", "Na", "Na", "Na", "Na", "Na", "Na", "Na", "Na", "Na", "Na", "Na", "Na", "Na", "Na", "Na", "Na"], "positions_angstrom": [[1.056, 5.086, 5.617], [-1.777, 13.098, 5.617], [-5.975, 9.213, 5.5], [2.523, 9.213, 5.5], [-6.553, 14.744, 5.508], [-3.72, 6.732, 5.508], [0.433, 7.026, 5.58], [-8.065, 7.026, 5.58], [-7.3, 10.674, 5.794], [1.199, 10.674, 5.794], [-1.653, 6.725, 5.796], [-4.486, 14.737, 5.796], [-10.475, 8.684, 5.874], [-1.977, 8.684, 5.874], [-0.839, 4.728, 5.83], [-3.671, 12.741, 5.83], [2.112, 3.327, 5.669], [-0.72, 11.339, 5.669], [-4.054, 8.734, 5.96], [4.444, 8.734, 5.96], [-6.486, 11.991, 7.0], [-3.653, 3.979, 7.0], [1.596, 7.855, 7.01], [-6.903, 7.855, 7.01], [2.138, 5.746, 7.156], [-6.36, 5.746, 7.156], [-0.69, 2.316, 7.304], [-3.523, 10.328, 7.304], [-7.094, 13.99, 7.326], [-4.261, 5.977, 7.326], [1.361, 2.012, 7.245], [-1.472, 10.024, 7.245], [-7.857, 9.677, 7.42], [0.641, 9.677, 7.42], [-2.196, 6.198, 7.683], [-5.028, 14.211, 7.683], [-4.458, 12.124, 7.621], [-1.625, 4.112, 7.621], [3.655, 7.965, 7.674], [-4.843, 7.965, 7.674], [-7.31, 11.16, 8.888], [1.189, 11.16, 8.888], [-10.514, 8.743, 8.933], [-2.015, 8.743, 8.933], [0.821, 7.304, 8.915], [-7.677, 7.304, 8.915], [1.894, 3.238, 8.996], [-0.939, 11.25, 8.996], [1.614, 5.288, 9.134], [-6.884, 5.288, 9.134], [-4.035, 9.291, 9.107], [-1.202, 1.279, 9.107], [-0.41, 4.862, 9.195], [-3.242, 12.874, 9.195], [-7.555, 13.186, 9.267], [-4.722, 5.174, 9.267], [-5.269, 11.015, 9.269], [-2.437, 3.002, 9.269], [-1.206, 6.878, 9.362], [-9.705, 6.878, 9.362], [-4.995, 8.108, 10.507], [3.503, 8.108, 10.507], [-9.721, 9.876, 10.559], [-1.223, 9.876, 10.559], [-7.57, 10.054, 10.587], [0.928, 10.054, 10.587], [-5.253, 13.876, 10.77], [-2.42, 5.863, 10.77], [-7.082, 8.01, 10.808], [1.416, 8.01, 10.808], [-1.422, 4.009, 10.836], [-4.255, 12.021, 10.836], [-0.412, 2.149, 10.91], [-3.245, 10.161, 10.91], [1.897, 5.97, 11.083], [-6.601, 5.97, 11.083], [4.046, 6.153, 11.085], [-4.452, 6.153, 11.085], [-0.669, 7.912, 11.157], [-9.168, 7.912, 11.157], [-4.453, 9.161, 12.314], [-1.622, 1.146, 12.316], [-0.406, 4.994, 12.41], [-3.24, 13.004, 12.41], [1.892, 2.822, 12.41], [-0.939, 10.829, 12.41], [-5.261, 11.152, 12.475], [-2.428, 3.14, 12.473], [-1.616, 6.722, 12.571], [-4.454, 14.732, 12.565], [-7.292, 10.735, 12.579], [1.207, 10.729, 12.579], [-7.573, 12.79, 12.668], [-4.737, 4.774, 12.661], [-6.485, 8.736, 12.718], [2.012, 8.73, 12.726], [4.841, 7.286, 12.735], [-3.651, 7.287, 12.731], [1.618, 4.873, 12.846], [-6.884, 4.869, 12.839], [-9.3, 8.006, 13.972], [-0.794, 7.994, 13.992], [-1.21, 3.856, 14.035], [-4.049, 11.866, 14.044], [-3.499, 9.789, 14.041], [-0.67, 1.778, 14.042], [2.163, 6.335, 14.274], [-6.339, 6.338, 14.252], [-9.915, 10.015, 14.275], [-1.416, 10.01, 14.278], [4.244, 6.012, 14.299], [-4.254, 6.013, 14.281], [-5.01, 13.677, 14.35], [-2.164, 5.67, 14.373], [-7.83, 10.254, 14.564], [0.666, 10.245, 14.561], [-7.297, 8.164, 14.51], [1.208, 8.161, 14.534], [0.821, 4.009, 14.666], [-2.019, 12.016, 14.659], [-1.632, 7.125, 15.816], [-4.487, 15.122, 15.789], [-7.671, 12.75, 15.938], [-4.863, 4.734, 15.894], [-4.861, 11.273, 15.864], [-2.04, 3.271, 15.838], [4.729, 7.242, 15.917], [-3.759, 7.24, 15.9], [-4.048, 9.281, 16.042], [-1.225, 1.269, 16.043], [1.648, 5.308, 16.136], [-6.878, 5.292, 16.115], [-6.112, 8.891, 16.149], [2.392, 8.892, 16.159], [-10.41, 9.192, 16.153], [-1.891, 9.191, 16.159], [0.424, 7.022, 16.257], [-8.096, 7.02, 16.206], [-6.91, 10.877, 16.385], [1.568, 10.867, 16.373], [0.718, 4.115, 17.54], [-2.081, 12.098, 17.551], [-6.81, 13.816, 17.499], [-4.036, 5.821, 17.435], [-1.931, 6.039, 17.525], [-4.738, 13.956, 17.4], [-8.142, 9.857, 17.718], [0.387, 9.856, 17.748], [-1.449, 4.016, 17.609], [-4.249, 11.999, 17.662], [-7.149, 8.02, 17.621], [1.406, 8.023, 17.689], [2.58, 6.381, 17.893], [-5.961, 6.391, 17.804], [-3.725, 9.94, 17.958], [-0.91, 2.003, 17.953], [1.155, 2.192, 17.846], [-1.649, 10.182, 17.89], [-6.256, 11.926, 18.139], [-3.441, 3.959, 18.045], [-1.353, 13.378, 19.569], [-2.12, 10.672, 21.381], [3.856, 14.659, 19.824], [-3.853, 15.811, 20.572], [-5.106, 12.714, 20.882], [1.229, 17.005, 19.89], [-6.891, 17.782, 20.191], [-7.844, 14.844, 20.902], [-1.772, 18.768, 19.775], [1.251, 11.063, 19.789], [-10.874, 16.429, 21.21], [-4.349, 21.175, 19.526], [0.727, 14.648, 22.577], [0.086, 11.375, 23.618], [-1.622, 8.075, 23.694], [-1.955, 16.79, 23.318], [-2.874, 13.408, 23.49], [-4.425, 10.163, 23.606], [-4.677, 18.849, 22.646], [-5.693, 15.497, 23.58], [-7.115, 12.3, 23.533], [-7.676, 20.665, 22.968], [-8.517, 17.368, 23.521], [-9.983, 14.143, 23.598], [-1.216, 14.123, 26.45], [-2.16, 10.785, 26.45], [2.562, 15.459, 26.45], [-4.048, 16.126, 26.45], [-4.992, 12.788, 26.45], [-0.271, 17.462, 26.45], [-6.881, 18.129, 26.45], [-7.825, 14.791, 26.45], [-3.104, 19.465, 26.45], [1.617, 12.12, 26.45], [-10.658, 16.794, 26.45], [-5.937, 21.468, 26.45], [0.673, 14.791, 29.426], [-0.271, 11.452, 29.426], [-1.216, 8.114, 29.426], [-2.16, 16.794, 29.426], [-3.104, 13.456, 29.426], [-4.048, 10.117, 29.426], [-4.992, 18.797, 29.426], [-5.937, 15.459, 29.426], [-6.881, 12.12, 29.426], [-7.825, 20.8, 29.426], [-8.77, 17.462, 29.426], [-9.714, 14.123, 29.426]]}, "work_of_adhesion_is_capped": "The calculated work to part is larger than the metal's own work of cohesion, so the work of adhesion is the latter. The work to part is the interface's, and a margin of under about 0.1 J/m² doesn't settle which would break first.", "notes_on_the_results": {"warnings": ["The first layer's atoms have moved sideways against one another by 0.8 Å in rms, so that layer has turned or rearranged under the rest of the film, and the results are for that structure. In PET-MAD this placing takes 0.66 J/m² to part, against a median of 0.65 for all 16."]}, "run_times": ["search of a film's placings with PET-MAD (208 atoms): 242 s on 16 vCPUs (AMD EPYC).", "r²SCAN+rVV10 relaxation of a slab, 5 runs (48 to 208 atoms): 41 to 3,043 s each on 16 vCPUs (AMD EPYC, Intel Xeon).", "r²SCAN+rVV10 levels of a slab (208 atoms): 293 s on 16 vCPUs (Intel Xeon)."]}